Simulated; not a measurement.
{"formula": "MgSiO3", "space_group": "C2/c", "property": "elastic stiffness", "method": {"name": "r²SCAN, from the stresses under strains of about 1% with the atoms relaxed, at 0 K", "program": "dft", "known_error": "In our tests of r²SCAN on semiconductors and insulators without moments, the bulk modulus was typically 6% from the measured one (167 crystals), and the shear modulus 4%, mostly too high (57)."}, "notes": ["The constants are the independent ones, in Voigt's notation, with x along a and y in the plane of a and b.", "The first three moduli are a polycrystal's, as Hill's means of Reuss's and Voigt's bounds, and they give the sound speeds and the Debye temperature. The hydrostatic bulk modulus is a single crystal's, in the limit of zero pressure. The minimum conductivity is Cahill's estimate of what vibrations alone would carry in the same solid fully disordered, at high temperature, and isn't the crystal's.", "An elastically stable crystal can still have unstable vibrations.", "The remaining notes are on the crystal's structure and ground state.", "The gap in r²SCAN is typically 20 to 30% too narrow, by our tests."], "structure": {"cell": {"a": 10.063, "b": 8.719, "c": 5.309, "beta": 112.49}, "sites": [["Mg", "4e", 0, 0.0977, 0.25], ["Mg", "4e", 0, 0.7378, 0.25], ["Si", "8f", 0.2081, 0.4097, 0.2038], ["O", "8f", 0.1183, 0.0931, 0.6648], ["O", "8f", 0.1223, 0.2521, 0.1579], ["O", "8f", 0.1513, 0.4709, 0.8826]], "relaxed_in": "r²SCAN", "starting_structure": "a calculated one from the Materials Project"}, "values": {"bulk_modulus_GPa": 120, "shear_modulus_GPa": 68.1, "young_modulus_GPa": 172, "poisson_ratio": 0.26, "elastically_stable": true, "elastic_constants_GPa": {"C11": 205, "C12": 82.3, "C13": 91.5, "C22": 169, "C23": 72.0, "C33": 229, "C44": 83.2, "C55": 80.6, "C66": 69.3, "C15": 33.6, "C25": 3.0, "C35": -2.0, "C46": -0.8}, "density_g_per_cm3": 3.1, "hydrostatic_bulk_modulus_GPa": 118, "bulk_modulus_bounds_GPa": [118, 122], "shear_modulus_bounds_GPa": [65.7, 70.4], "universal_anisotropy_index": 0.39, "bulk_over_shear_modulus": 1.76, "young_moduli_along_x_y_z_GPa": [136, 128, 176], "linear_compressibilities_along_x_y_z_per_TPa": [2.6, 3.77, 2.13], "longitudinal_sound_speed_km_per_s": 8.24, "transverse_sound_speed_km_per_s": 4.69, "mean_sound_speed_km_per_s": 5.21, "debye_temperature_K": 703, "minimum_lattice_thermal_conductivity_W_per_m_K": 2.0}, "measured": ["Measured on MgSiO3 (enstatite, Pbca): Debye temperature 731 K (298 K, from elastic constants, from room-temperature elastic moduli).", "Measured on MgSiO3 (phase not stated): Debye temperature 710 K.", "Measured on MgSiO3 (orthorhombic): Poisson's ratio 0.216 (single crystal, 298 K, Hill average from single-crystal elastic constants, Brillouin scattering).", "Measured on MgSiO3 (enstatite, Pbca): Poisson's ratio 0.22.", "Measured on MgSiO3 (phase not stated): Young's modulus 90 GPa (ceramic).", "Measured: bulk modulus 104 GPa (clinoenstatite HP-C2/c, high-pressure phase).", "Measured: bulk modulus 106.9 GPa (high-pressure clinoenstatite, 300 K, isothermal, uncertainty 26 GPa).", "Measured on MgSiO3 (enstatite, Pbca): density 3190 kg/m³.", "Measured on MgSiO3 (enstatite, Pbca): density 3.19 g/cm³ (initial density before shock).", "Measured on MgSiO3 (perovskite, Pnma): longitudinal speed of sound 11.1 km/s (298 K).", "Measured on MgSiO3 (perovskite, Pnma): longitudinal speed of sound 10.94 km/s (298 K, isotropic average).", "Measured on MgSiO3 (perovskite, Pnma): longitudinal speed of sound 10.88 km/s (298 K).", "Measured on MgSiO3 (Pbca): mean speed of sound 5.376 km/s (measured elastic constants).", "Measured on MgSiO3 (bridgmanite (perovskite)): shear modulus 175 GPa (polycrystal, 298 K, Brillouin scattering).", "Measured on MgSiO3 (perovskite, Pnma): shear modulus 184.2 GPa (298 K, Voigt-Reuss-Hill average).", "Measured on MgSiO3 (perovskite, Pnma): transverse speed of sound 6.57 km/s (298 K, Brillouin scattering).", "Measured on MgSiO3 (bridgmanite, Pnma): transverse speed of sound 6.69 km/s.", "Measured on MgSiO3 (orthorhombic): transverse speed of sound 4.864 km/s (single crystal, 298 K, Hill average from single-crystal elastic constants, Brillouin scattering)."], "ground_state": {"method": "r²SCAN", "program": "dft", "energy_above_hull_meV_per_atom": 7, "magnetic_order": "none"}, "notes_on_the_results": {"notes": ["The remaining notes are on the crystal's structure and ground state.", "The crystal lies 7 meV per atom above another structure of this formula, a measured one (COD 1548551) in space group P2_1/c."]}, "run_times": {"this_property": ["r²SCAN relaxation in a fixed cell for the elastic constants, 9 runs (20 atoms, 96 k-points): from 18 s to 75 s (both of those: 7 steps) on 16 vCPUs, summing to 4.9 min."]}}